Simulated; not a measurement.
{"title": "Dissociative adsorption, on bare Ti(0001): WF₆ dissociates at its bond to F", "sort": "dissociative adsorption", "process": "Steps of this sort occur in chemical vapour and atomic layer deposition. These molecules and this surface are one of many combinations that were calculated for comparison, and need not be a working process.", "equation": "WF₆ → WF₅* + F*", "notation": "A star marks what is bound to the surface.", "surface": "bare Ti(0001)", "molecules": ["WF₆, tungsten hexafluoride"], "series": [{"series": "on several surfaces: WF₆ dissociates at its bond to F", "what_changes": "the surface", "here": "bare Ti(0001)"}, {"series": "on bare Ti(0001): WL₆ dissociates at its bond to L", "what_changes": "the ligand L", "here": "F"}], "method": {"slab": "The slab was cut from the bulk crystal, with 4 atomic layers. The lowest 2 are held at the bulk's places. The cell has r²SCAN+rVV10's own lattice constants. For this record DFT relaxed all but the 32 held atoms of the slab's 64 (Ti₆₄), in a periodic cell of 11.71 by 11.71 Å at 120° (1.19 nm²) that is 25 Å high.", "dft": "Plane-wave PAW DFT in our DFT code, with a cutoff of 570 eV (around which the plane waves fade out), a 3×3 mesh of k-points centred on Γ, Gaussian smearing of 0.2 eV and a dipole correction. Each gas is one molecule in a box, at the same cutoff. Structures were converged on r²SCAN+rVV10's own forces, to 0.03 eV/Å unless a doubt says otherwise, by our optimiser, in which a learned potential only chooses the next point. Each energy is then a single point with a search for lower electronic states, magnetic ones included. That search keeps the metal's magnetic order.", "search": "Paths were searched with the potential PET-MAD (PET-MAD-S 1.6, learned from r²SCAN without spin), with D3(BJ) added. From 6 choices of reacting atoms it relaxed 160 poses with the bonds half made, tried to climb from 15 of them to saddles, and drove the bonds from 20 other starts, and found 14 paths, repeats included. The choices were of these sorts: over one Ti atom; with the molecule's W brought to a Ti atom bonded to nine Ti, and its F to a Ti atom bonded to nine Ti; with only the ligand brought to a Ti atom bonded to nine Ti. A second learned potential made 130 further searches for saddles and relaxed 200 poses of the adsorbed gas. One of the lowest paths was then tried in DFT. A lower path, or another reaction altogether, may exist. Any barrier between the gas and the path's start wasn't searched for in DFT.", "zero_point_terms": "They are harmonic, from the vibrations of 9 atoms at and around the reacting bonds, with all the others held. Each is for r²SCAN+rVV10's own states, and needn't suit a method whose value is between others.", "warnings": "The optimiser's points go through the program's interface for dynamics, which can warn of a trajectory's energy whenever the search jumps to an unrelated structure. A real change of electronic state at a given structure shows against its single point, and is then listed as a doubt."}, "known_errors": ["This sort of step missed our check against measurements. Against 10 barriers from the gas to the dissociation of H₂, CH₄ and NH₃ on elemental metals, derived from experiments, r²SCAN+rVV10 was off by 0.34 eV on average (55% of their mean size), and too low in 9. Of 24 differences over 0.3 eV between those cases, r²SCAN+rVV10 had the right sign in 24, and was off by 0.26 eV (35%) on average. Most of the references are for a rigid face, where ours relaxes. That of H₂ on Ru is on the way in from the gas, where ours is a later saddle. No precursor was checked.", "In 97 random steps of this kind, searched with one potential, a second search with twice the tries found a path more than 0.1 eV lower, or one with no barrier, in 16, where barriers averaged 0.9 eV. Three slower ones hadn't ended, and neither search can find a mechanism that wasn't among its routes.", "On our structures, mostly of non-metals, VASP's single points repeated 133 of r²SCAN+rVV10's barriers to 0.008 eV on average (1% of their mean size), and 159 reaction energies to 0.012 eV (1%). A finer k-mesh moved such values by under 0.01 eV on average (under 1%), and by 0.17 eV at most.", "Energies are electronic ones, extrapolated to no smearing, with no zero-point, thermal or entropy terms and no spin–orbit coupling. They hold for this slab and coverage, and the slab's size wasn't varied for this case."], "doubts": ["Some of these results are doubtful; see the notes after them."], "reacting_bonds": {"site_and_mechanism": "with the molecule's W brought to a Ti atom bonded to nine Ti, and its F to a Ti atom bonded to nine Ti", "bonds_to_break": ["W65–F66"], "pairs_that_the_search_drew_together": ["W65–Ti57", "F66–Ti58"]}, "outcome": "No barrier was found along this path. DFT followed it downhill to the reacted state. It starts 0.47 eV below the reactants apart, with the gas's nearest atom 3.4 Å from one of the surface's. The gas can also stay whole, as the adsorbed complex, and the barrier from that is unknown.", "values": [{"quantity": "barrier from the path's start to its end", "definition": "No saddle was found, in r²SCAN+rVV10. The other methods didn't test that.", "eV": {"r²SCAN+rVV10": 0.0}}, {"quantity": "adsorption energy", "definition": "The energy of the adsorbed complex less that of the reactants apart. It's negative where the gas binds, before it reacts. Only places near the reacting sites were searched.", "eV": {"r²SCAN+rVV10": -2.56, "rev-vdW-DF2": -2.41, "RPBE": -1.46}, "zero_point_term_to_add_eV": {"r²SCAN+rVV10": -0.04}}, {"quantity": "reaction energy, with further reactions", "definition": "The energy of the path's end less that of the reactants apart. It's negative where the step releases energy. The product is the minimum in which this path ends, and may not be the lowest. It isn't that of the equation as written, since other bonds have changed too (in the path's end, Ti51–F71, Ti52–F70, Ti53–F70, Ti55–W65, Ti55–F71, Ti56–W65, Ti56–F70, Ti56–F71 and 4 more formed, and W65–F70 and W65–F71 parted).", "eV": {"r²SCAN+rVV10": -8.8, "rev-vdW-DF2": -8.69, "RPBE": -6.68}, "zero_point_term_to_add_eV": {"r²SCAN+rVV10": -0.05}}], "notes": ["rev-vdW-DF2's values are less sure, since the program warned of the surface before the step, the path's end and the adsorbed complex (unconfirmed state, uncompensated moments).", "In rev-vdW-DF2 the atoms' moments differ much from r²SCAN+rVV10's in the surface before the step, the path's end and the adsorbed complex.", "RPBE's values are less sure, since the program warned of the adsorbed complex (uncompensated moments).", "In RPBE the atoms' moments differ much from r²SCAN+rVV10's in the surface before the step, the path's end and the adsorbed complex."], "states": {"about": "All of these are r²SCAN+rVV10's, unless a key names another method. An atom's number is its place in the cell, and a bonded neighbour is any atom within about 1.3 times the sum of the covalent radii, which at a saddle can be a mere contact. Energies count from the surface before the step, with any arriving gas far away. Bader's charges are left out where their basins were doubtful, and on a slab with covalent bonds between like atoms, where their signs can mislead. Löwdin's are on another scale, and are too positive by the electrons that their orbitals miss, as their mean shows. Atoms' moments are Hirshfeld's. Where a molecule has no bound empty level, its LUMO is a state of its box. A d band's centre is taken from 10 eV below the Fermi level to 5 eV above. The dipole is the whole cell's, and is positive where its positive end is on top.", "in_order": [{"state": "the surface before the step", "is": "a minimum", "bonded_neighbours_Å": {"Ti57": "9 Ti at 2.77 to 2.93", "Ti58": "9 Ti at 2.77 to 2.93"}, "loewdin_charges_e": {"Ti57": 0.2, "Ti58": 0.2, "mean of all atoms": 0.18}, "moments_muB": {"cell": 0.58, "Ti57": -1.5, "Ti58": -1.5}, "work_function_eV": 4.06, "d_band_centres_from_the_fermi_level_eV": {"Ti57": 1.01, "Ti58": 1.0}, "cell's_moment_by_method_muB": {"r²SCAN+rVV10": 0.6, "rev-vdW-DF2": 13.9, "RPBE": 1.9}, "dipole_e_Å": 0.01}, {"state": "the arriving gas", "is": "a molecule of WF₆", "lengths_Å": {"W65–F66": 1.84}, "bonded_neighbours_Å": {"W65": "F71 1.84, F70 1.84, F69 1.84, F66 1.84, F67 1.84, F68 1.84", "F66": "W65 1.84"}, "bader_charges_e": {"W65": 3.51, "F66": -0.58}, "loewdin_charges_e": {"W65": 2.41, "F66": -0.36, "mean of all atoms": 0.04}, "homo_lumo_gap_eV": {"r²SCAN+rVV10": 5.94}}, {"state": "the adsorbed complex", "is": "a minimum off the path, the lowest that was found with the gas whole and none of the step's bonds parted, which may lie at another site", "energy_eV": -2.56, "lengths_Å": {"W65–F66": 1.86, "F68–Ti62": 1.98, "F67–Ti57": 1.99}, "bonded_neighbours_Å": {"Ti57": "F67 1.99, 9 Ti at 2.84 to 3.10", "Ti62": "F68 1.98, 9 Ti at 2.84 to 3.10", "W65": "F69 1.85, F66 1.86, F71 1.87, F70 2.01, F67 2.04, F68 2.05", "F66": "W65 1.86", "F67": "Ti57 1.99, W65 2.04", "F68": "Ti62 1.98, W65 2.05"}, "loewdin_charges_e": {"Ti57": 0.4, "Ti62": 0.4, "W65": 2.04, "F66": -0.41, "F67": -0.49, "F68": -0.49, "mean of all atoms": 0.16}, "moments_muB": {"cell": 0.04, "Ti57": -1.04, "Ti62": -1.03, "W65": -1.25, "F66": -0.07, "F67": -0.08, "F68": -0.08}, "work_function_eV": 4.94, "dipole_e_Å": -0.57, "other_bonds_since_the_reactants": "Ti57–F67, Ti61–F70 and Ti62–F68 formed"}, {"state": "the path's start", "is": "no minimum, but the point from which DFT's free relaxation began, as the potential's search placed it", "energy_eV": -0.47, "lengths_Å": {"W65–F66": 1.89, "W65–Ti57": 4.78, "F66–Ti58": 3.59}}, {"state": "the path's end", "is": "a minimum", "energy_eV": -8.8, "lengths_Å": {"W65–F66": 4.45, "W65–Ti57": 3.07, "F66–Ti58": 2.11}, "bonded_neighbours_Å": {"Ti57": "F66 2.09, F69 2.14, 9 Ti at 2.74 to 3.17, W65 3.07", "Ti58": "F66 2.11, 9 Ti at 2.76 to 3.14", "W65": "F68 1.89, F67 2.13, F69 2.15, Ti60 2.35, Ti64 2.82, Ti61 2.92, Ti57 3.07, Ti59 3.08, Ti55 3.29, Ti56 3.37", "F66": "Ti57 2.09, Ti58 2.11, Ti53 2.14"}, "loewdin_charges_e": {"Ti57": 0.53, "Ti58": 0.36, "W65": 0.63, "F66": -0.52, "mean of all atoms": 0.15}, "moments_muB": {"cell": 7.63, "Ti57": -0.68, "Ti58": -1.07, "W65": 0.39, "F66": -0.07}, "work_function_eV": 4.58, "dipole_e_Å": -0.31, "other_bonds_since_the_reactants": "Ti51–F71, Ti52–F70, Ti53–F66, Ti53–F70, Ti55–W65, Ti55–F67, Ti55–F71, Ti56–W65 and 10 more formed, and W65–F70 and W65–F71 parted"}]}, "structures": {"about": "Positions in Å of the reacting groups and the atoms that hold them, with the vacuum along +z. The slab is periodic in its plane, so two bonded atoms may be printed a cell apart. The minima and saddles are r²SCAN+rVV10's.", "the path's start": "Ti51 4.39 -4.22 12.98; Ti52 2.93 -1.69 12.98; Ti53 4.39 0.85 12.97; Ti55 7.32 -4.22 12.98; Ti56 5.86 -1.68 12.99; Ti57 7.32 0.85 13.01; Ti58 5.86 3.38 12.99; Ti59 10.25 -4.22 12.98; Ti60 8.78 -1.68 12.98; Ti61 10.24 0.85 12.99; Ti64 11.71 -1.69 12.98; W65 7.22 1.11 17.79; F66 6.80 1.98 16.16; F67 7.66 0.22 19.35; F68 7.70 2.73 18.54; F69 8.95 0.87 17.14; F70 5.49 1.37 18.38; F71 6.74 -0.50 16.98", "the path's end": "Ti51 4.57 -4.26 13.00; Ti52 2.92 -1.62 13.06; Ti53 4.49 0.78 13.02; Ti55 7.44 -4.15 13.19; Ti56 6.03 -1.71 13.05; Ti57 7.45 0.63 13.21; Ti58 5.93 3.29 13.07; Ti59 10.16 -4.16 13.19; Ti60 8.75 -1.69 12.22; Ti61 10.21 0.65 13.13; Ti64 11.46 -1.67 13.08; W65 9.05 -1.63 14.55; F66 5.98 1.60 14.33; F67 8.85 -3.73 14.79; F68 9.32 -1.61 16.41; F69 8.91 0.51 14.76; F70 4.49 -0.95 14.27; F71 5.84 -3.35 14.36"}, "notes_on_the_results": {"doubts": ["This slab's lowest state is magnetic in r²SCAN+rVV10, and more weakly so in RPBE, which wasn't checked against a measurement.", "Off the path, the search met a minimum at -4.45 eV in r²SCAN+rVV10, in which bonds have already changed (W65–F69 and W65–F71 parted). So there may be an easier way, and no value counts from it.", "By the path's end, Ti51–F71, Ti52–F70, Ti53–F70, Ti55–W65, Ti55–F71, Ti56–W65, Ti56–F70, Ti56–F71 and 4 more formed, and W65–F70 and W65–F71 parted too. The equation doesn't show that, and the energies include it.", "An adsorbate that quenches this slab's large moments in r²SCAN+rVV10 pays for that, so it may bind too weakly there.", "The program warned of the electronic state or energy of the path's start (density in vacuum)."]}, "run_times": ["search for the step's paths with the learned potential PET-MAD and D3(BJ) (71 atoms): 1,157 s on 16 vCPUs (AMD EPYC).", "first guesses at the step's saddles with the learned potential PET-MAD and D3(BJ) (71 atoms): 168 s on 16 vCPUs (Intel Xeon).", "searches for saddles and their ends with a learned potential, and not DFT, 3 runs (71 atoms): 14 to 265 s each on one shared H100.", "turning groups about their bonds, with no energies: 2 s on 4 vCPUs (AMD EPYC).", "relaxations with a learned potential, and not DFT, 2 runs (71 atoms): 20 to 60 s each on one shared H100.", "checks of the proposed structures with the learned potential PET-MAD and D3(BJ) (71 atoms): 85 s on 8 vCPUs (Intel Xeon).", "r²SCAN+rVV10 relaxation in our DFT code, with the learned potential PET-MAD choosing the steps, 3 runs (64 to 71 atoms): 409 to 1,592 s each on 32 vCPUs (AMD EPYC).", "r²SCAN+rVV10 single point in our DFT code, with a search for lower electronic states, 5 runs (64 to 71 atoms): 322 to 891 s each on 32 vCPUs (AMD EPYC, Intel Xeon).", "r²SCAN+rVV10 relaxation of a molecule in our DFT code, with the learned potential PET-MAD choosing the steps (7 atoms): 19 s on 8 vCPUs (AMD EPYC).", "r²SCAN+rVV10 single point of a molecule in our DFT code, with a search for lower electronic states (7 atoms): 31 s on 8 vCPUs (AMD EPYC).", "r²SCAN+rVV10 search for saddles and their ends in our DFT code, with the learned potential PET-MAD choosing the steps (71 atoms): 4,788 s on 32 vCPUs (AMD EPYC).", "search for the lowest product with the learned potential PET-MAD and D3(BJ) (71 atoms): 227 s on 16 vCPUs (AMD EPYC).", "rev-vdW-DF2 single point of a molecule in our DFT code, with a search for lower electronic states (7 atoms): 14 s on 8 vCPUs (AMD EPYC).", "RPBE single point of a molecule in our DFT code, with a search for lower electronic states (7 atoms): 11 s on 8 vCPUs (AMD EPYC).", "rev-vdW-DF2 single point in our DFT code, with a search for lower electronic states (64 atoms): 809 s on 32 vCPUs (Intel Xeon).", "RPBE single point in our DFT code, with a search for lower electronic states (64 atoms): 357 s on 32 vCPUs (AMD EPYC).", "rev-vdW-DF2 single points on 2 structures in our DFT code, with a search for lower electronic states (71 atoms): 3,507 s on 32 vCPUs (Intel Xeon).", "RPBE single points on 2 structures in our DFT code, with a search for lower electronic states (71 atoms): 1,534 s on 32 vCPUs (Intel Xeon).", "r²SCAN+rVV10 force constants by finite differences in our DFT code, 3 runs (64 to 71 atoms): 1,606 to 10,677 s each on 32 vCPUs (AMD EPYC, Intel Xeon).", "r²SCAN+rVV10 force constants by finite differences in our DFT code (7 atoms): 131 s on 8 vCPUs (AMD EPYC)."]}